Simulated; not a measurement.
{"title": "an adsorbed RuO₂ taking Cl from the terrace, and leaving as RuO₂Cl, on Ru(10-10) with 4 Cl on the cell's terrace", "sort": "a metal adatom's uptake of a ligand, and its desorption", "process": "chemical etching, by neutral molecules or atoms in a vacuum, with no ions, light or solvent", "equation": "*RuO₂ + *Cl → RuO₂Cl(g)", "notation": "A star marks an atom or group that is bound to the metal, and (g) one molecule in the gas. The adatom is written with every ligand that touches it, whether or not that also touches the terrace.", "surface": "Ru(10-10), with one Ru adatom as *RuO₂, and 4 further Cl on the terrace in each cell (4.4 per nm²). A learned potential relaxed 240 arrangements, and DFT 3 of the lowest that have just those ligands on the adatom, a further Cl near it and a whole terrace. The lowest that kept those ligands and the terrace in DFT is used, and another form may be lower.", "series": [{"series": "A metal's adatom takes a ligand from the terrace and desorbs (the element that it takes: Cl; the atoms of that element that it already has: 0; its other ligands, which are O atoms: 2; the atoms of that element on the cell's terrace: 4)", "what_changes": "the metal and its face", "here": "Ru on Ru(10-10)"}, {"series": "A metal's adatom takes a ligand from the terrace and desorbs (the metal and its face: Ru on Ru(10-10); the atoms of that element that it already has: 0; its other ligands, which are O atoms: 2; the atoms of that element on the cell's terrace: 4)", "what_changes": "the element that it takes", "here": "Cl"}, {"series": "A metal's adatom takes a ligand from the terrace and desorbs (the metal and its face: Ru on Ru(10-10); the element that it takes: Cl; its other ligands, which are O atoms: 2; the atoms of that element on the cell's terrace: 4)", "what_changes": "the atoms of that element that it already has", "here": 0}, {"series": "A metal's adatom takes a ligand from the terrace and desorbs (the metal and its face: Ru on Ru(10-10); the element that it takes: Cl; the atoms of that element that it already has: 0; the atoms of that element on the cell's terrace: 4)", "what_changes": "its other ligands, which are O atoms", "here": 2}, {"series": "A metal's adatom takes a ligand from the terrace and desorbs (the metal and its face: Ru on Ru(10-10); the element that it takes: Cl; the atoms of that element that it already has: 0; its other ligands, which are O atoms: 2)", "what_changes": "the atoms of that element on the cell's terrace", "here": 4}], "method": {"slab": "The slab was cut from the bulk crystal, with 8 atomic layers. The lowest 4 are held at the bulk's places. For this record DFT relaxed all but the 32 held atoms of the slab's 71 (Ru₆₅O₂Cl₄), in a periodic cell of 10.79 by 10.07 Å at 122° (0.92 nm²) that is 22.5 Å high.", "dft": "Plane-wave PAW DFT, with a cutoff of 540 eV (around which the plane waves fade out), a 3×3 mesh of k-points centred on Γ, Gaussian smearing of 0.2 eV and a dipole correction. Each gas is one molecule in a box, at the same cutoff. Structures were converged on r²SCAN+rVV10's own forces, to 0.03 eV/Å unless a doubt says otherwise, by our optimiser, in which a learned potential only chooses the next point. Each energy is then a single point with a search for lower electronic states, magnetic ones included. The values in rev-vdW-DF2 and RPBE are such single points on r²SCAN+rVV10's structures, and not those methods' own minima or saddles. RPBE has no dispersion term, so can put a state that dispersion binds, as it does a large adsorbed molecule, far too high.", "search": "Paths were searched with the potential PET-MAD (PET-MAD-S 1.6, learned from r²SCAN without spin), with D3(BJ) added. From 4 choices of reacting atoms it relaxed 384 poses with the bonds half made, tried to climb from 13 of them to saddles, and drove the bonds from 40 other starts, and found 53 paths, repeats included. The choices were of these sorts: with Cl pulled along the terrace; with Cl pulled off the terrace. 5 of the lowest paths were then tried in DFT. The record gives the lowest, preferring those without side reactions. Each saddle has a negative curvature in DFT, and was followed down on both sides. A lower path, or another reaction altogether, may exist. Beside those counts, a second search from 50 new starts, with another learned potential, offered DFT two further paths. Lastly, a learned potential tried 195 hops, turns and uptakes, in search of a lower route, with any minima that the terrace's symmetry or an exchange of like atoms relates taken as one. That gave none.", "zero_point_terms": "They are harmonic, from the vibrations of 14 atoms at and around the reacting bonds, with all the others held.", "warnings": "The optimiser's points go through the program's interface for dynamics, which can warn of a trajectory's energy whenever the search jumps to an unrelated structure. A real change of electronic state at a given structure shows against its single point, and is then listed as a doubt."}, "known_errors": ["This sort of step hasn't been checked against measurements. In a related check of 14 measured bonds of H, O, Cl and I atoms to metals, r²SCAN+rVV10 overbound by a mean 12% (28% in the four with a halogen), where RPBE erred by 5%.", "In 25 such steps whose site and path were searched again, from other seeds and harder, the barrier moved by a mean 0.09 eV (16%). It fell by 0.1 to 0.2 eV in four, and rose by 0.1 to 0.5 eV in six. ", "Energies are electronic ones, extrapolated to no smearing, with no zero-point, thermal or entropy terms and no spin–orbit coupling. They hold for this slab and coverage, and the slab's size wasn't varied for this case.", "The adatom stands for one that a step edge, an ion or earlier etching has supplied, and the cost of making it isn't included. Real metals often etch through a thicker reacted layer, or as dimers and trimers, which weren't calculated."], "doubts": ["The leaving molecule has an open shell, for which semilocal DFT without spin–orbit coupling is less sure. That bears only on the energies to the gas.", "Some of these results are doubtful; see the notes after them."], "reacting_bonds": {"mechanism_searched": "The adatom binds one more Cl, which may also stay bound to the terrace. The path ends at the adsorbed RuO₂Cl, if that has a minimum, and the desorption is then given only as an energy.", "bonds_to_form": ["Ru65–Cl69"], "bonds_free_to_break_or_stay": ["Ru57–Cl69", "Ru51–Cl69", "Ru59–Cl69"]}, "outcome": "Two saddles were found on the path. The step's largest rise is from the surface before the step to the products apart. At the path's end the new ligand is on 1 terrace atom.", "values": [{"quantity": "barrier", "definition": "The energy of saddle 1 less that of the surface before the step. It's the path's largest rise from a minimum to a later saddle.", "eV": {"r²SCAN+rVV10": 0.32, "rev-vdW-DF2": 0.27, "RPBE": 0.07}, "agreement": "The slab's 2 methods with dispersion span 0.05 eV, or 16% of r²SCAN+rVV10's value.", "zero_point_term_to_add_eV": {"r²SCAN+rVV10": -0.02}}, {"quantity": "reverse barrier", "definition": "The energy of saddle 1 less that of the path's end. It's the largest such rise on the way back from the path's end, from a minimum that has the new bond, and before any clearly lower one that lacks it.", "eV": {"r²SCAN+rVV10": 0.06, "rev-vdW-DF2": 0.06, "RPBE": 0.09}, "agreement": "The slab's 2 methods with dispersion span 0.00 eV.", "zero_point_term_to_add_eV": {"r²SCAN+rVV10": 0.0}}, {"quantity": "largest rise", "definition": "Each method's own largest rise from one state to a later one, between the reactants and the products, among the states that it calculated. In r²SCAN+rVV10 it's from the surface before the step to the products apart.", "eV": {"r²SCAN+rVV10": 6.51, "rev-vdW-DF2": 5.96, "RPBE": 3.7}, "agreement": "The slab's 2 methods with dispersion span 0.55 eV, or 8% of r²SCAN+rVV10's value.", "zero_point_term_to_add_eV": {"r²SCAN+rVV10": -0.05}}, {"quantity": "reaction energy", "definition": "The energy of the products apart less that of the surface before the step. It's negative where the step releases energy. The surface after is the lowest of 3 relaxed forms.", "eV": {"r²SCAN+rVV10": 6.51, "rev-vdW-DF2": 5.96, "RPBE": 3.68}, "agreement": "The slab's 2 methods with dispersion agree on the sign, and span 0.55 eV, or 8% of r²SCAN+rVV10's value. RPBE, without dispersion, has the same sign as r²SCAN+rVV10.", "zero_point_term_to_add_eV": {"r²SCAN+rVV10": -0.05}}, {"quantity": "reaction energy before anything leaves", "definition": "The energy of the path's end less that of the surface before the step. The path's end may not be the adsorbed product's lowest form.", "eV": {"r²SCAN+rVV10": 0.27, "rev-vdW-DF2": 0.21, "RPBE": -0.02}, "agreement": "The slab's 2 methods with dispersion agree on the sign, and span 0.06 eV, or 22% of r²SCAN+rVV10's value.", "zero_point_term_to_add_eV": {"r²SCAN+rVV10": -0.01}}, {"quantity": "desorption energy of what leaves", "definition": "The energy of the products apart less that of the path's end. It includes the surface's relaxation afterwards, and no barrier to it was searched for. The path's end may not be the adsorbed product's lowest form.", "eV": {"r²SCAN+rVV10": 6.24, "rev-vdW-DF2": 5.75, "RPBE": 3.7}, "agreement": "The slab's 2 methods with dispersion agree on the sign, and span 0.49 eV, or 8% of r²SCAN+rVV10's value. RPBE, without dispersion, has the same sign as r²SCAN+rVV10.", "zero_point_term_to_add_eV": {"r²SCAN+rVV10": -0.04}}], "rate_constants": {"about": "log₁₀ of rates in s⁻¹ over one saddle at one site, by harmonic transition-state theory. Each takes its method's energies, and r²SCAN+rVV10's quantum vibrations of the atoms that the zero-point terms cover, with those under 50 cm⁻¹ raised to that. The spread is that of the methods with dispersion. It isn't the whole error, since tunnelling, other paths, anharmonic motion and the other atoms' entropy are left out. None is given where a barrier is too low for the theory, or from a molecule that the method binds by under 3kT. They haven't been checked against measurements, and aren't rates of growth or etching.", "tables": [{"of": "From the surface before the step over saddle 1. The products lie above this saddle, so the whole step can be far slower.", "rates": [{"celsius": 25, "log10_per_second": {"r²SCAN+rVV10": 7.7, "rev-vdW-DF2": 8.6, "RPBE": null}, "spread_in_decades": 0.9}, {"celsius": 250, "log10_per_second": {"r²SCAN+rVV10": 10.0, "rev-vdW-DF2": 10.6, "RPBE": null}, "spread_in_decades": 0.6}, {"celsius": 600, "log10_per_second": {"r²SCAN+rVV10": 11.3, "rev-vdW-DF2": 11.6, "RPBE": null}, "spread_in_decades": 0.3}]}, {"of": "Backwards from the path's end over saddle 1.", "rates": [{"celsius": 25, "log10_per_second": {"r²SCAN+rVV10": 11.5, "rev-vdW-DF2": 11.5, "RPBE": 11.0}, "spread_in_decades": 0.0}, {"celsius": 250, "log10_per_second": {"r²SCAN+rVV10": 11.9, "rev-vdW-DF2": 11.9, "RPBE": 11.7}, "spread_in_decades": 0.0}, {"celsius": 600, "log10_per_second": {"r²SCAN+rVV10": 12.2, "rev-vdW-DF2": 12.2, "RPBE": 12.0}, "spread_in_decades": 0.0}]}]}, "notes": ["In the surface after the step the other adsorbed Cl atoms are in the lowest arrangement that was relaxed for this record, so the energies to the gas include their rearranging.", "A separate search found no form of the adsorbed product that lies more than 0.05 eV below the path's end in r²SCAN+rVV10.", "In rev-vdW-DF2 the atoms' moments differ much from r²SCAN+rVV10's in the surface before the step, saddle 1, saddle 2, the path's end and the surface after the step.", "In RPBE the atoms' moments differ much from r²SCAN+rVV10's in the surface before the step, saddle 1, saddle 2, the path's end and the surface after the step."], "states": {"about": "All of these are r²SCAN+rVV10's, unless a key names another method. An atom's number is its place in the cell, and a bonded neighbour is any atom within about 1.3 times the sum of the covalent radii, which at a saddle can be a mere contact. Energies count from the surface before the step, with any arriving gas far away. An imaginary wavenumber is from DFT's curvature along a direction that the optimiser's model gave, so its size is a lower limit. Atoms' moments are Hirshfeld's. Where a molecule has no bound empty level, its LUMO is a state of its box. A d band's centre is taken from 10 eV below the Fermi level to 5 eV above. The dipole is the whole cell's, and is positive where its positive end is on top.", "in_order": [{"state": "the surface before the step", "is": "a minimum", "energy_eV": 0.0, "lengths_Å": {"Ru65–Cl69": 4.08, "Ru57–Cl69": 2.43, "Ru51–Cl69": 2.57, "Ru59–Cl69": 2.45}, "bonded_neighbours_Å": {"Ru51": "Cl69 2.57, 10 Ru at 2.61 to 2.75", "Ru57": "Cl69 2.43, 8 Ru at 2.53 to 2.69", "Ru59": "Cl70 2.43, Cl69 2.45, 8 Ru at 2.60 to 2.80", "Ru65": "O67 1.99, O66 1.99, Ru63 2.52, Ru62 2.52, Ru49 2.53, Ru55 2.53", "Cl69": "Ru57 2.43, Ru59 2.45, Ru51 2.57"}, "bader_charges_e": {"Ru51": 0.13, "Ru57": 0.13, "Ru59": 0.23, "Ru65": 0.6, "Cl69": -0.47}, "moments_muB": {"cell": -0.7, "Ru51": -0.03, "Ru57": -0.42, "Ru59": 0.07, "Ru65": 0.03, "Cl69": -0.01}, "work_function_eV": 4.94, "d_band_centres_from_the_fermi_level_eV": {"Ru51": -2.07, "Ru57": -1.86, "Ru59": -1.97, "Ru65": -1.53}, "cell's_moment_by_method_muB": {"r²SCAN+rVV10": 0.7, "rev-vdW-DF2": 0.0, "RPBE": 0.0}, "dipole_e_Å": -0.04}, {"state": "the path's start", "is": "a minimum", "energy_eV": 0.0, "lengths_Å": {"Ru65–Cl69": 4.08, "Ru57–Cl69": 2.43, "Ru51–Cl69": 2.57, "Ru59–Cl69": 2.45}}, {"state": "saddle 1", "is": "a saddle", "energy_eV": 0.32, "lengths_Å": {"Ru65–Cl69": 3.26, "Ru57–Cl69": 2.29, "Ru51–Cl69": 3.65, "Ru59–Cl69": 3.52}, "angles_deg": {"Ru57–Cl69–Ru65": 80, "Ru51–Cl69–Ru65": 81, "Ru59–Cl69–Ru65": 121}, "imaginary_wavenumber_per_cm": 51, "bonded_neighbours_Å": {"Ru51": "10 Ru at 2.57 to 2.75", "Ru57": "Cl69 2.29, 8 Ru at 2.56 to 2.69", "Ru59": "Cl70 2.43, 8 Ru at 2.57 to 2.77", "Ru65": "O67 1.99, O66 1.99, Ru49 2.52, Ru62 2.52, Ru63 2.53, Ru55 2.54", "Cl69": "Ru57 2.29"}, "bader_charges_e": {"Ru51": 0.05, "Ru57": 0.21, "Ru59": 0.16, "Ru65": 0.66, "Cl69": -0.5}, "moments_muB": {"cell": -0.2, "Ru51": -0.06, "Ru57": -0.43, "Ru59": 0.41, "Ru65": -0.01, "Cl69": -0.05}, "work_function_eV": 5.29, "dipole_e_Å": -0.21}, {"state": "intermediate 1", "is": "a minimum", "energy_eV": 0.27, "lengths_Å": {"Ru65–Cl69": 2.6, "Ru57–Cl69": 2.38, "Ru51–Cl69": 3.82, "Ru59–Cl69": 4.03}}, {"state": "saddle 2", "is": "a saddle", "energy_eV": 0.29, "lengths_Å": {"Ru65–Cl69": 2.59, "Ru57–Cl69": 2.38, "Ru51–Cl69": 3.83, "Ru59–Cl69": 4.05}, "angles_deg": {"Ru57–Cl69–Ru65": 92, "Ru51–Cl69–Ru65": 86, "Ru59–Cl69–Ru65": 122}, "imaginary_wavenumber_per_cm": 62, "bonded_neighbours_Å": {"Ru51": "10 Ru at 2.59 to 2.74", "Ru57": "Cl69 2.38, 8 Ru at 2.59 to 2.71", "Ru59": "Cl70 2.39, 8 Ru at 2.59 to 2.72", "Ru65": "O67 2.00, O66 2.02, Ru49 2.51, Ru62 2.53, Ru63 2.54, Ru55 2.57, Cl69 2.59", "Cl69": "Ru57 2.38, Ru65 2.59"}, "bader_charges_e": {"Ru51": 0.04, "Ru57": 0.17, "Ru59": 0.15, "Ru65": 0.71, "Cl69": -0.49}, "moments_muB": {"cell": -0.37, "Ru51": -0.07, "Ru57": -0.48, "Ru59": 0.47, "Ru65": -0.05, "Cl69": -0.03}, "work_function_eV": 5.31, "dipole_e_Å": -0.22}, {"state": "the path's end", "is": "a minimum", "energy_eV": 0.27, "lengths_Å": {"Ru65–Cl69": 2.59, "Ru57–Cl69": 2.38, "Ru51–Cl69": 3.83, "Ru59–Cl69": 4.06}, "bonded_neighbours_Å": {"Ru51": "10 Ru at 2.60 to 2.74", "Ru57": "Cl69 2.38, 8 Ru at 2.59 to 2.73", "Ru59": "Cl70 2.36, 8 Ru at 2.60 to 2.73", "Ru65": "O67 2.00, O66 2.03, Ru49 2.51, Ru62 2.53, Ru63 2.54, Ru55 2.57, Cl69 2.59", "Cl69": "Ru57 2.38, Ru65 2.59"}, "bader_charges_e": {"Ru51": 0.05, "Ru57": 0.17, "Ru59": 0.17, "Ru65": 0.71, "Cl69": -0.49}, "moments_muB": {"cell": -0.45, "Ru51": -0.04, "Ru57": -0.47, "Ru59": 0.43, "Ru65": -0.05, "Cl69": -0.03}, "work_function_eV": 5.35, "dipole_e_Å": -0.24, "other_bonds_since_the_reactants": "Ru56–Cl70 parted"}, {"state": "the surface after the step", "is": "a minimum", "bonded_neighbours_Å": {"Ru51": "10 Ru at 2.60 to 2.69", "Ru57": "Cl70 2.39, 8 Ru at 2.62 to 2.75", "Ru59": "Cl70 2.39, 8 Ru at 2.61 to 2.75"}, "bader_charges_e": {"Ru51": 0.06, "Ru57": 0.14, "Ru59": 0.14}, "moments_muB": {"cell": 0.0, "Ru51": 0.0, "Ru57": -0.54, "Ru59": 0.54}, "work_function_eV": 5.38, "cell's_moment_by_method_muB": {"r²SCAN+rVV10": 0.0, "rev-vdW-DF2": 0.0, "RPBE": 0.0}, "dipole_e_Å": -0.25}, {"state": "the leaving gas", "is": "a molecule of RuO₂Cl", "lengths_Å": {"Ru65–Cl69": 2.19}, "bonded_neighbours_Å": {"Ru65": "O66 1.66, O67 1.66, Cl69 2.19", "Cl69": "Ru65 2.19"}, "bader_charges_e": {"Ru65": 1.65, "Cl69": -0.39}, "moments_muB": {"molecule": 1.0, "Ru65": 0.69, "Cl69": 0.18}, "homo_lumo_gap_eV": {"r²SCAN+rVV10": 1.36}}]}, "structures": {"about": "Positions in Å of the reacting groups and the atoms that hold them, with the vacuum along +z. The minima and saddles are r²SCAN+rVV10's. The slab is periodic in its plane, so two bonded atoms may be printed a cell apart.", "the path's start": "Ru49 4.02 5.33 12.96; Ru51 6.72 5.32 13.01; Ru55 1.37 5.30 12.96; Ru57 5.37 7.48 13.72; Ru59 8.06 7.46 13.76; Ru61 0.07 7.37 13.84; Ru62 2.69 3.19 13.75; Ru63 2.70 7.44 13.75; Ru64 5.33 3.26 13.84; Ru65 2.70 5.31 15.11; O66 1.57 6.94 15.30; O67 3.82 3.69 15.31; Cl69 6.65 6.27 15.39", "saddle 1": "Ru49 4.04 5.34 12.96; Ru51 6.71 5.33 12.98; Ru55 1.36 5.29 12.97; Ru57 5.38 7.47 13.77; Ru59 8.07 7.39 13.71; Ru61 0.05 7.38 13.83; Ru62 2.68 3.20 13.77; Ru63 2.70 7.45 13.74; Ru64 5.36 3.30 13.85; Ru65 2.73 5.33 15.11; O66 1.58 6.95 15.29; O67 3.85 3.69 15.29; Cl69 5.43 6.94 15.99", "saddle 2": "Ru49 4.03 5.33 12.94; Ru51 6.72 5.34 12.98; Ru55 1.36 5.29 12.97; Ru57 5.37 7.44 13.77; Ru59 8.08 7.42 13.72; Ru61 0.01 7.39 13.85; Ru62 2.68 3.20 13.78; Ru63 2.70 7.48 13.72; Ru64 5.36 3.29 13.85; Ru65 2.78 5.35 15.11; O66 1.56 6.95 15.24; O67 3.87 3.68 15.28; Cl69 4.79 6.75 15.97", "the path's end": "Ru49 4.03 5.33 12.94; Ru51 6.72 5.33 12.98; Ru55 1.35 5.29 12.97; Ru57 5.37 7.44 13.77; Ru59 8.10 7.44 13.72; Ru61 -0.03 7.40 13.88; Ru62 2.68 3.21 13.78; Ru63 2.72 7.48 13.72; Ru64 5.36 3.29 13.85; Ru65 2.78 5.35 15.11; O66 1.56 6.97 15.23; O67 3.87 3.69 15.29; Cl69 4.79 6.75 15.97"}, "notes_on_the_results": {"doubts": ["In r²SCAN+rVV10 this slab is slightly lower with weak magnetic moments, which are probably an artefact of the functional."]}, "run_times": ["search for an adatom's site with the learned potential PET-MAD and D3(BJ), 2 runs (71 atoms): 690 to 870 s each on 16 vCPUs (AMD EPYC).", "r²SCAN+rVV10 relaxation, with the learned potential PET-MAD choosing the steps, 13 runs (67 to 71 atoms): 218 to 2,499 s each on 16 vCPUs (AMD EPYC 9755, Intel Xeon, Intel Xeon 6975P-C).", "r²SCAN+rVV10 single point, with a search for lower electronic states, 18 runs (67 to 71 atoms): 1,344 to 5,717 s each on 16 vCPUs (AMD EPYC, AMD EPYC 9755, Intel Xeon, Intel Xeon 6975P-C, Intel Xeon Platinum 8488C).", "r²SCAN+rVV10 relaxations of a molecule in the DFT code, from several shapes and spins (4 atoms): 1,563 s on 8 vCPUs (Intel Xeon).", "starts for a second search with the learned potential PET-MAD and D3(BJ), 2 runs (71 atoms): 126 to 144 s each on 8 vCPUs (Intel Xeon).", "searches for saddles and their ends with a learned potential, and not DFT, 7 runs (71 atoms): 7 to 33 s each on one shared H100.", "single points on a second search's paths with the learned potential PET-MAD and D3(BJ), 2 runs (71 atoms): 71 to 110 s each on 4 vCPUs (Intel Xeon).", "search for the step's paths with the learned potential PET-MAD and D3(BJ), 2 runs (71 atoms): 309 to 870 s each on 16 vCPUs (AMD EPYC, Intel Xeon).", "r²SCAN+rVV10 search for saddles and their ends in the DFT code, with the learned potential PET-MAD choosing the steps (71 atoms): 13,652 s on 16 vCPUs (AMD EPYC).", "relaxations with the learned potential PET-MAD and D3(BJ) (67 atoms): 327 s on 8 vCPUs (Intel Xeon).", "r²SCAN+rVV10 relaxation of a molecule in the DFT code, with the learned potential PET-MAD choosing the steps, 2 runs (4 atoms): 75 to 100 s each on 8 vCPUs (AMD EPYC, AMD EPYC 9755).", "r²SCAN+rVV10 single point of a molecule in the DFT code, with a search for lower electronic states, 2 runs (4 atoms): 43 to 60 s each on 8 vCPUs (AMD EPYC, AMD EPYC 9755).", "rev-vdW-DF2 single point of a molecule in the DFT code, with a search for lower electronic states (4 atoms): 48 s on 8 vCPUs (AMD EPYC 9755).", "RPBE single point of a molecule in the DFT code, with a search for lower electronic states (4 atoms): 17 s on 8 vCPUs (AMD EPYC 9755).", "rev-vdW-DF2 single point, with a search for lower electronic states, 2 runs (71 atoms): 516 to 927 s each on 16 vCPUs (AMD EPYC 9755, Intel Xeon Platinum 8175M).", "RPBE single point, with a search for lower electronic states, 2 runs (71 atoms): 433 to 611 s each on 16 vCPUs (Intel Xeon 6975P-C, Intel Xeon Platinum 8488C).", "rev-vdW-DF2 single points on 4 structures in the DFT code, with a search for lower electronic states (71 atoms): 2,018 s on 16 vCPUs (AMD EPYC 9755).", "RPBE single points on 4 structures in the DFT code, with a search for lower electronic states (71 atoms): 1,714 s on 16 vCPUs (Intel Xeon 6975P-C).", "r²SCAN+rVV10 force constants by finite differences in the DFT code, 5 runs (67 to 71 atoms): 6,492 to 8,100 s each on 16 vCPUs (Intel Xeon 6975P-C).", "r²SCAN+rVV10 force constants by finite differences in the DFT code (4 atoms): 215 s on 8 vCPUs (AMD EPYC 9755).", "relaxations with a learned potential, and not DFT (71 atoms): 1 s on one shared H100."]}